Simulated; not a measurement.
{"fragment": "CHOH", "formula": "CH2O", "covered_by": "(Cp)*, 3 in the cell, or 1.9 a nm²", "abbreviations": {"Cp": "cyclopentadienyl, C5H5"}, "face": "Rh(111)", "about": "Part of a network of reactions for the thermal atomic layer deposition of Rh on itself. The slab was cut from the crystal at rev-vdW-DF2's lattice (a = 3.811 Å), and is 6.6 Å thick, with its lowest 50% of atoms held. In rev-vdW-DF2's tests of this slab with Cl, CO and an adatom, a finer k-mesh than the energies' moved an energy of adsorption by up to 0.01 eV (0.6%), a wider cell (where the site was the same) by 0.04 eV (2.1%), and more held layers by 0.06 eV (3.0%), where the percentages are of those energies' mean size. The clean slab has no moment in rev-vdW-DF2, but r²SCAN+rVV10 has a magnetic state that is 3 meV an atom lower, which isn't used.", "method": "Plane-wave PAW DFT in our DFT code. rev-vdW-DF2 made the structures and vibrations, from starts that learned potentials proposed, and r²SCAN+rVV10, optB88-vdW and RPBE are single points on those structures. optB88-vdW is close kin to rev-vdW-DF2, so their agreement shows little. RPBE has no dispersion, so it binds large fragments too weakly, to the slab and to each other. A star marks what is adsorbed. Energies are electronic, with no zero-point energy unless they say so. PET-MAD ran with D3 dispersion. The slab is Rh100, with its lowest 50 atoms held, in a cell of 1.57 nm² by 22.5 Å, with a dipole correction. Its k-mesh is 2×2 shifted for structures and 3×3 for energies, which are extrapolated from a Gaussian smearing of 0.2 eV. Each energy had a search for lower electronic states. rev-vdW-DF2's also tested for a magnet, and the other methods have spin only where it found one. In a bond or a structure the slab's atoms are marked (s) and the layer's (l), and z is from the slab's highest atom under the layer alone. Atoms count as bonded within 1.22 times the sum of their covalent radii plus 0.1 Å, and hollows of different stacking aren't told apart. Wavenumbers are with the slab held still, so by the reduced mass the stretch of a bond to one of its atoms is too low, by up to about half where that atom is much the lighter. The layer is held still too, so the stretch of a heavy atom's bond to one of its light atoms can be several times too low. The layer's copies are spectators, and whatever the equation names is added to them. Every structure has that same count, which stay whole on the slab but are arranged anew, and its energy is taken against the layer alone, as its own search arranged it, which needn't be the lowest way. What is added can squeeze the spectators into the rest of a small cell, which can cost more than on a wide face at this coverage. Only a metal atom that is added, bare or in a complex, may bond to spectators, and not if one of its ligands is their like. Any other bond to one counts as another species, and so as another step. Whether such a layer would form, or last at a process's temperature, isn't tested here.", "the_layer_alone_in_rev-vdW-DF2": {"copies_by_their_bonds": {"C to 1 Rh (×5)": 3}}, "known_errors": ["Against 9 binding energies of H, O and small molecules on Ru, Rh and Ir, derived from measurements, the mean absolute error was 0.33 eV (29% of the mean size) in rev-vdW-DF2, 0.49 (43%) in r²SCAN+rVV10, 0.33 (29%) in optB88-vdW and 0.29 (25%) in RPBE. In rev-vdW-DF2, all of them were too strong. RPBE's error is mostly that of NH₃ and two alkanes, which it binds too weakly or not at all. In rev-vdW-DF2, 7 differences between them of over 0.2 eV (0.61 on average) were 25% off, and 100% had the right sign. So rev-vdW-DF2 missed our pass mark (0.2 eV and 25%, with differences under 50% off and 85% right in sign). Trends between faces are barely tested. No measured case had a halogen, a precursor or a large ligand, or was on Mo or a compound.", "That check is of clean faces. Among spectators only two values were checked, water's binding among O on Ru and CO's barrier to burning among O on Rh (with 0.44 of a layer, against the measured 0.5), and the mean absolute error was 0.18 eV (20% of the mean size) in rev-vdW-DF2, 0.33 (37%) in r²SCAN+rVV10, 0.18 (21%) in optB88-vdW and 0.27 (30%) in RPBE. These are too few for a pass.", "A lower arrangement may exist. A fragment that is no step's reactant has seldom had such a start.", "Of 161 random states and tops on covered faces, a search twice as long from another seed found one lower by over 0.1 eV for 29 (18%), by 1.12 eV at most, and only a higher one for 25. It found one for 1 of the 2 that had none.", "In 14 random cases with no spin in the narrower cells, VASP's r²SCAN+rVV10 gave the saddles' heights over their two ends within 0.008 eV of this program's on average (1.0% of their mean size), and 0.04 eV at worst."], "search": "The learned potential PET-MAD relaxed 73 starts, and then 32 changes to the lowest. Some were set aside, as it bonded to a spectator (3 starts); it broke up (1 start). Another learned potential relaxed the lowest again. DFT relaxed 4 of the proposed structures.", "reaction": "CH4(g) + H2O(g) → CHOH* + 2 H2(g)", "its_energy_eV": {"covered": {"rev-vdW-DF2": 1.24, "r²SCAN+rVV10": 1.31, "optB88-vdW": 1.22, "RPBE": 2.03, "range": "0.81 eV, 56% of their mean size (0.09 eV without RPBE)", "signs": "agree"}, "clean": {"rev-vdW-DF2": 1.21, "r²SCAN+rVV10": 1.27, "optB88-vdW": 1.21, "RPBE": 1.91}}, "rise_from_the_clean_face_eV": {"rev-vdW-DF2": 0.03, "r²SCAN+rVV10": 0.03, "optB88-vdW": 0.01, "RPBE": 0.12, "range": "0.11 eV, of values near zero (0.02 eV without RPBE)", "signs": "too near zero to tell"}, "in_rev-vdW-DF2": {"bonded": "C to 2 Rh", "bonded_on_the_clean_face": "C to 2 Rh", "bonds_to_the_slab_Å": {"C1–Rh(s)": [2.03, 2.07]}, "own_bonds_Å": {"C1–H2": 1.11, "C1–O3": 1.37, "O3–H4": 0.99}, "bader_charge_e": -0.17, "bader_charges_e": {"C1": 0.33, "H2": 0.02, "O3": -1.05, "H4": 0.52}, "work_function_eV": {"the_layer_alone": 4.02, "with_it": 4.1}, "wavenumbers_cm-1": "94 140 280 341 447 484 802 1048 1133 1331 2834 3245", "to_the_nearest_spectators_Å": ["H2–H(l) 2.59", "C1–H(l) 2.81", "H2–H(l) 3.57"], "structure_Å": "C1 0.00 0.00 1.52; H2 0.87 -0.45 2.04; O3 -0.83 0.47 2.51; H4 -1.65 0.81 2.07; Rh(s) -0.75 -1.06 -0.05; Rh(s) 0.58 1.21 -0.06; H(l) 0.59 -2.99 2.48; H(l) 1.29 2.33 2.42; H(l) 4.32 -1.26 2.50"}, "notes": ["Some of the clean face's values are from a cell of another width."], "run_times": ["a search for a fragment's layers with the learned potential PET-MAD (160 atoms): 1,438 s on 16 vCPUs (AMD EPYC).", "anneals by molecular dynamics, and relaxations with a learned potential, and not DFT (130 atoms): 100 s on one shared H100.", "relaxations with a learned potential, and not DFT, 2 runs (130 to 134 atoms): 1 to 2 s each on one shared H100.", "rev-vdW-DF2 relaxation of a slab in our DFT code, 8 runs (130 to 134 atoms): 118 to 783 s each on 16 vCPUs (AMD EPYC, Intel Xeon).", "rev-vdW-DF2 single point on a slab in our DFT code, with a search for lower electronic states, 4 runs (130 to 134 atoms): 82 to 822 s each on 16 vCPUs (AMD EPYC).", "a search for a fragment's poses with the learned potential PET-MAD (104 atoms): 295 s on 16 vCPUs (AMD EPYC).", "a search for a fragment's poses among spectators with the learned potential PET-MAD (134 atoms): 478 s on 16 vCPUs (AMD EPYC).", "r²SCAN+rVV10 single point on a slab in our DFT code, with a search for lower electronic states, 2 runs (130 to 134 atoms): 442 to 1,058 s each on 16 vCPUs (AMD EPYC, Intel Xeon).", "optB88-vdW single point on a slab in our DFT code, with a search for lower electronic states, 2 runs (130 to 134 atoms): 140 to 161 s each on 16 vCPUs (AMD EPYC).", "RPBE single point on a slab in our DFT code, with a search for lower electronic states, 2 runs (130 to 134 atoms): 114 to 123 s each on 16 vCPUs (AMD EPYC, Intel Xeon).", "rev-vdW-DF2 force constants of an adsorbate by finite differences in our DFT code (134 atoms): 1,208 s on 16 vCPUs (Intel Xeon)."]}